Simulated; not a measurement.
{"formula": "C4H14Br4N2Pb", "space_group": "P-1", "property": "spin–orbit splittings at the band edges", "method": {"name": "r²SCAN with spin–orbit coupling", "program": "dft", "known_error": "In our tests on 11 semiconductors with no atom heavier than tellurium, r²SCAN's split-off energies were typically 5% under the measured ones (in Carrier and Wei, arXiv:cond-mat/0403409), while its gaps are usually too narrow, and its spin splittings have had only one test against measurement (Sakano et al., arXiv:1205.3005)."}, "notes": ["The bands, and so the gap, were made self-consistent with spin–orbit coupling, with no atom moved.", "The crystal has an inversion, which with time reversal keeps every level twofold, so no band's spins are split.", "The remaining notes are on the crystal's structure and ground state.", "Without spin–orbit coupling, the gap in r²SCAN+rVV10 of a halide of Tl or Pb is typically about 10% too narrow.", "With spin–orbit coupling a gap in r²SCAN+rVV10 is usually too narrow, so it needn't be nearer the real one than the gap without."], "structure": {"cell": {"a": 7.983, "b": 8.365, "c": 10.508, "alpha": 78.48, "beta": 70.29, "gamma": 89.08}, "sites": [["N", "2i", 0.0865, 0.4929, 0.7442], ["N", "2i", 0.3509, 0.9966, 0.2641], ["H", "2i", 0.0285, 0.4693, 0.2754], ["H", "2i", 0.0743, 0.3673, 0.7712], ["H", "2i", 0.0918, 0.5397, 0.8263], ["H", "2i", 0.1325, 0.734, 0.5108], ["H", "2i", 0.2127, 0.8001, 0.6296], ["H", "2i", 0.2217, 0.947, 0.2948], ["H", "2i", 0.2583, 0.4647, 0.551], ["H", "2i", 0.3443, 0.1209, 0.2342], ["H", "2i", 0.3631, 0.5318, 0.6574], ["H", "2i", 0.3624, 0.034, 0.4509], ["H", "2i", 0.4268, 0.9515, 0.1797], ["H", "2i", 0.4495, 0.7097, 0.3589], ["H", "2i", 0.4291, -0.0092, 0.6744], ["H", "2i", 0.4734, 0.2394, 0.5163], ["Pb", "1a", 0, 0, 0], ["Pb", "1e", 0.5, 0.5, 0], ["C", "2i", 0.2419, 0.7231, 0.5525], ["C", "2i", 0.2495, 0.5471, 0.6211], ["C", "2i", 0.4202, 0.7817, 0.4395], ["C", "2i", 0.4324, 0.9623, 0.3748], ["Br", "2i", 0.0635, 0.1137, 0.6966], ["Br", "2i", 0.2138, 0.7077, 0.9406], ["Br", "2i", 0.2925, 0.3885, 0.3002], ["Br", "2i", 0.3343, 0.206, 0.9478]], "relaxed_in": "r²SCAN+rVV10", "starting_structure": "a measured one from the Crystallography Open Database"}, "values": {"r²SCAN_gap_without_the_coupling_eV": 2.91, "r²SCAN_gap_with_the_coupling_eV": 2.1, "valence_top_at": "Γ", "conduction_bottom_at": "Γ", "valence_spin_splitting_meV": 0, "valence_spin_splitting_coefficient_α_eV_Å": 0, "conduction_spin_splitting_meV": 0, "conduction_spin_splitting_coefficient_α_eV_Å": 0}, "ground_state": {"method": "r²SCAN+rVV10", "program": "dft", "energy_above_hull_meV_per_atom": 49, "magnetic_order": "none"}, "notes_on_the_results": {"notes": ["Without the coupling, neither edge is a threefold level that lies clear of the other bands, so no split-off energy is given."]}, "run_times": {"this_property": ["r²SCAN single point, 2 runs (50 atoms): 10 s (18 k-points) and 30 s (72 k-points) on 16 vCPUs (AMD EPYC).", "r²SCAN single point with band energies, 2 runs (50 atoms, 18 k-points): 10 s (bands at 7 k-points) and 23 s (bands at 76 k-points) on 16 vCPUs (AMD EPYC).", "r²SCAN+SOC single point with band energies (50 atoms, 18 k-points, with a search for the band edges over many further k-points): 31 s on 16 vCPUs (AMD EPYC).", "Together these used 28 vCPU-minutes."]}}